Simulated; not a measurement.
{"material": "amorphous Ge₄₁Te₅₉", "family": "infrared chalcogenide glasses", "design": {"base": "Ge", "second": "Te", "second_percent": 59, "third": null, "third_percent": 0, "fourth": null, "fourth_percent": 0}, "nominal_atomic_percent": {"Ge": 41.0, "Te": 59.0}, "method": "A learned potential (a NEP) cooled 6 melts of about 100 atoms (starting temperature 1200 K) at 0.7 to 6.3 K/ps, under 0.3 GPa, and another, PET-MAD, annealed them. r²SCAN+rVV10 then relaxed each glass's atoms and volume at 0 K. The melts were cooled under a load, which was chosen to bring six trial glasses near their measured densities. So fast a quench leaves more disorder than a real glass has, and the composition may really crystallise or unmix. VASP then calculated the cells in r²SCAN+rVV10 at one k-point, without spin. A cell counts as relaxed if no force is over 0.15 eV/Å. A learned potential proposes how the ions follow a strain or a field, and directions in which it slides are pinned. That can leave one cell's modulus a fifth too high. The moduli are Voigt's averages, an upper bound. Neighbours are counted within 0.4 Å of the sum of their covalent radii but not across four-membered rings, and their means are over the atoms. The mean bond length averages each kind of bond's median. The formation energy is from the elements' crystals and molecules, whose runs had their own cutoff and k-meshes, with no correction. The electrons' responses are plain r²SCAN's. The spectrum is of independent electrons on a finer mesh, with the empty bands raised by HSE06's shift. Tauc's line is fitted where α is 100,000 to 400,000 per cm. The index is at 1550 nm, from that spectrum alone. The index leaves out the defects' absorption, below the Tauc gap or under 0.25 eV in r²SCAN. A nearly gapless cell's index can be a fifth from the others'.", "check_against_measurements": {"summary": "Against measurements on chalcogenide films and glasses, this method's mean error, and its root-mean-square error in a change, were: density 3% low and 4% (32 cases, and 1 with no value); Young's modulus 14% low and 20% (32 cases); index 7% high and 11% (18 cases); dielectric constant κ 4% high and 24% (8 cases, and 2 with no value); Tauc gap 22% low and 29% (27 cases). Over amorphous materials of all sorts, they were 1% high and 2% for 50 bond lengths, and 1% high and 13% for 53 coordination numbers. Between like materials the Tauc gap did no better than predicting no change. There were too few cases to judge dielectric constant κ. No formation energy or thermal conductivity was compared.", "properties": {"density": {"bar": "met", "least_change_taken_as_resolved": "10%"}, "Young's modulus": {"bar": "missed, with an error in a change of 20%, against a bar of 13% and 44% for predicting no change", "least_change_taken_as_resolved": "22%"}, "refractive index": {"bar": "missed, with an error in a change of 11%, against a bar of 3.5% and 22% for predicting no change", "least_change_taken_as_resolved": "13%"}, "mean bond length": {"bar": "missed, with an error in a change of 2.7% among films, against a bar of 2% and 22% for predicting no change", "least_change_taken_as_resolved": "4%"}, "mean coordination number": {"bar": "missed, with an error in a change of 13% (15% among films), against a bar of 10% and 69% for predicting no change", "least_change_taken_as_resolved": "17%"}}, "failed": {"Tauc gap, between like materials": "an error in a change of 29%, against a bar of 9% and 24% for predicting no change"}}, "remarks": ["Tauc's line is fitted to the cells' mean r²SCAN spectrum of independent electrons, raised by that much, where α is 100,000 to 400,000 cm⁻¹."], "caution": "Some of these results are doubtful; see the notes after them.", "density_g_per_cm3": {"mean": 5.516, "standard_error": 0.056, "cells": 5}, "youngs_modulus_gpa": {"mean": 26.979, "standard_error": 0.973, "cells": 5}, "refractive_index": {"mean": 4.578, "standard_error": 0.143, "cells": 3}, "tauc_gap_ev": {"mean": 0.403, "standard_error": 0.031, "cells": 3}, "mean_coordination": {"mean": 2.84, "standard_error": 0.032, "cells": 5}, "mean_bond_length_angstrom": {"mean": 2.704, "standard_error": 0.02, "cells": 5}, "formation_energy_ev_per_atom": {"mean": 0.055, "standard_error": 0.003, "cells": 5}, "reuss_lower_bound_on_youngs_modulus_gpa": 24.538, "neighbours": {"Ge": {"Ge": {"number": 0.41, "median_distance_angstrom": 2.54}, "Te": {"number": 3.063, "median_distance_angstrom": 2.707}}, "Te": {"Ge": {"number": 2.129, "median_distance_angstrom": 2.707}, "Te": {"number": 0.271, "median_distance_angstrom": 2.829}}}, "spectrum": {"note": "Near and below the gap it includes the defect states that so fast a quench leaves.", "photon_energy_ev": [0.4, 0.9, 1.4, 1.9, 2.4, 2.9, 3.4], "epsilon_2": [2.116, 7.913, 12.32, 13.366, 14.281, 15.128, 15.341]}, "notes_on_the_results": {"remarks": ["4 of the 6 melts showed Bragg peaks at first, and ended amorphous only when cooled again, faster.", "1 of the 6 melts ended with crystallites or stacked layers, and is left out.", "Cell 2 gave no response to a field. Its ε∞ was very uneven or far too large, as a level in the gap can make it, and is left out.", "Cell 3 gave no response to a field. Its gap in r²SCAN is under 0.25 eV, which is too narrow for a finite field.", "HSE06's highest filled and lowest empty levels at Γ, which may be a defect's, lie 0.64, 0.56, 0.63 eV apart in the cells. It puts the six levels on each side of the gap 0.29 eV further apart, on average, than r²SCAN does.", "The cells' own indices are 4.851, 4.411, 4.470, and those cells' mean density is 5.445 g/cm³.", "These cells' mean spectrum absorbs at the index's wavelength (α is about 60,000 cm⁻¹), so that figure is the real part."]}, "run_times": ["melt and quench on a learned NEP in LAMMPS, and an anneal on PET-MAD-S 1.6, 6 runs (100 atoms): 1,029 to 1,489 s each on 4 vCPUs (AMD EPYC).", "r²SCAN+rVV10 relaxation in VASP, 5 runs (100 atoms): 427 to 947 s each on 16 vCPUs (AMD EPYC).", "r²SCAN response to a field in VASP, 2 runs (100 atoms): 2,420 to 4,039 s each on 16 vCPUs (AMD EPYC, Intel Xeon).", "r²SCAN+rVV10 force constants in VASP, 2 runs (100 atoms): 514 to 825 s each on 16 vCPUs (AMD EPYC).", "r²SCAN+rVV10 elastic constants in VASP, 5 runs (100 atoms): 837 to 1,385 s each on 16 vCPUs (AMD EPYC, Intel Xeon).", "HSE06 levels in VASP, 3 runs (100 atoms): 156 to 191 s each on 16 vCPUs (AMD EPYC, Intel Xeon).", "r²SCAN optical spectrum in VASP, 3 runs (100 atoms): 464 to 550 s each on 16 vCPUs (AMD EPYC, Intel Xeon).", "r²SCAN response to a field in VASP, with no result: 56 s on 16 vCPUs (Intel Xeon)."]}